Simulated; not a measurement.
{"formula": "Sr2InSbO6", "space_group": "P2_1/c", "property": "relaxed structure and formation energy", "method": {"name": "r²SCAN", "program": "dft", "known_error": "On oxides and halides in our tests, it missed measured formation enthalpies by 0.07 eV per atom and volumes by 1% on average. Its competing phases and elements may have used any of our builds. Put on one zero, their energies agreed within 0.13 meV per atom in nine of ten, but about one magnetic run in fifty ended in another state."}, "notes": ["A learned potential took the relaxation's first steps, and DFT finished it. No distortion of lower symmetry was looked for, except any that an order of spins or orbitals brings, so the crystal may be unstable against one.", "The values with spin–orbit coupling rest on a further run, with no atom moved. All the others leave it out.", "The hull is built from a list of measured and predicted phases of these elements, in the same method. Most of those were relaxed by a learned potential and then loosely by DFT, which in a few left the potential's cell as it was.", "A label such as O1 counts that element's sites, in the structure's order.", "The gap in r²SCAN is typically 20 to 30% too narrow, by our tests."], "caution": "Some of these results are doubtful; see the notes after them.", "values": {"formation_energy_eV_per_atom": -2.423, "energy_above_hull_meV_per_atom": 0, "cohesive_energy_eV_per_atom": 4.98, "band_gap_eV": 2.64, "gap_is_direct": false, "least_direct_gap_eV": 2.69, "density_g_per_cm3": 6.3, "volume_Å3_per_atom": 13.39, "magnetic_order": "none", "formation_energy_with_spin_orbit_eV_per_atom": -2.419, "band_gap_with_spin_orbit_eV": 2.64, "least_direct_gap_with_spin_orbit_eV": 2.7, "dimensions_of_bonding": 3, "is_polar": false, "nearest_neighbours_Å": {"Sb–O": 1.99, "In–O": 2.15, "Sr–O": 2.52}, "neighbours": {"Sr": "10 O at 2.52 to 3.25 Å [2 more O at 3.38 to 3.40 Å]", "In": "6 O (4 at 2.15 and 2 at 2.16 Å) [InO₆ octahedron]", "Sb": "6 O at 1.99 Å [SbO₆ octahedron]", "O1": "1 Sb at 1.99 Å, 1 In at 2.15 Å (Sb–O–In 157°) and 4 Sr (2 at 2.52 to 2.65 and 2 at 3.17 to 3.25 Å)", "O2": "1 Sb at 1.99 Å, 1 In at 2.15 Å (Sb–O–In 158°) and 3 Sr (1 at 2.54, 1 at 2.77 and 1 at 2.87 Å)", "O3": "1 Sb at 1.99 Å, 1 In at 2.16 Å (Sb–O–In 157°) and 3 Sr (1 at 2.53, 1 at 2.77 and 1 at 2.86 Å)"}, "shortest_distances_of_other_pairs_Å": {"Sr–Sb": 3.38, "Sr–In": 3.38}, "lowest_mixture_of_other_formulas": [{"formula": "Sr2Sb2O7", "space_group": "Imma", "share_of_atoms": 0.412, "formation_energy_eV_per_atom": -2.335, "structure_is_from": "the Materials Project"}, {"formula": "SrIn2O4", "space_group": "Pnma", "share_of_atoms": 0.35, "formation_energy_eV_per_atom": -2.242, "structure_is_from": "the Materials Project"}, {"formula": "Sr6Sb2O11", "space_group": "P1", "share_of_atoms": 0.237, "formation_energy_eV_per_atom": -2.655, "structure_is_by_analogy": true}], "energy_above_that_mixture_meV_per_atom": -45}, "measured": ["The measured optical gap is about 4 eV, leaving aside a weak absorption at lower energies, at room temperature, by diffuse reflectance, on a powder, taken here to be of the form with space group P2_1/c (Jin et al., “Structure and Properties of the Sr₂In₁-xSnxSbO6 Double Perovskite”).", "Measured: band gap 4.2 eV (powder, diffuse reflectance).", "Measured on Sr2InSbO6 (cubic, Fm-3m): density 6.34 g/cm³.", "Measured: optical gap 4.0 eV (roughly, leaving aside a weak absorption at lower energies, at room temperature, by diffuse reflectance, on a powder)."], "structure": {"cell": {"a": 5.736, "b": 5.754, "c": 9.925, "beta": 125.2}, "sites": [["Sr", "4e", 0.2563, 0.0298, 0.75], ["In", "2a", 0, 0, 0], ["Sb", "2d", 0.5, 0, 0.5], ["O", "4e", 0.1901, 0.016, 0.2604], ["O", "4e", 0.2628, 0.7064, 0.0362], ["O", "4e", 0.3338, 0.2258, 0.038]], "relaxed_in": "r²SCAN", "before_relaxation": {"source": "a calculated one from the Materials Project", "space_group": "P2_1/c", "cell": {"a": 5.803, "b": 5.835, "c": 10.045, "beta": 125.18}, "sites": [["Sr", "4e", 0.2567, 0.0327, 0.7499], ["In", "2a", 0, 0, 0], ["Sb", "2d", 0.5, 0, 0.5], ["O", "4e", 0.1856, 0.02, 0.2605], ["O", "4e", 0.2621, 0.7037, 0.0383], ["O", "4e", 0.3397, 0.2236, 0.0409]]}}, "notes_on_the_results": {"notes": ["Through its 10 O, Sr shares faces with 2 Sr, 2 In and 2 Sb, edges with 4 Sr, 2 In and 2 Sb, and corners with 8 Sr. Through its 6 O, In shares faces with 4 Sr, edges with 4 Sr, and corners with 6 Sb. Through its 6 O, Sb shares faces with 4 Sr, edges with 4 Sr, and corners with 6 In.", "The formation energy is relative to fcc Sr (ferromagnetic in r²SCAN, unlike the real metal; the moments lower that metal by about 8 meV per Sr atom), tetragonal In, rhombohedral Sb and O₂ molecules.", "Learned potentials relaxed some other structures of this formula and put them higher, and DFT didn't calculate them, so one may still be lower. The nearest is in space group Fm-3m, and is estimated to lie about 40 meV per atom higher.", "The relaxed crystal is itself among the listed phases, one from the Materials Project, and the Materials Project or the COD lists a sample in its space group.", "No moments survive from a start with parallel spins.", "The band gap is indirect, from the zone-boundary point k = (0.5, 0.5, −0.5) to Γ. The least direct gap lies at Γ. Here k is in the reciprocal axes of the conventional cell."]}, "run_times": {"relaxation_and_ground_state": ["r²SCAN single point, 2 runs (20 atoms): 8 s (24 k-points) and 18 s (36 k-points, spin-polarised) on 4 vCPUs (AMD EPYC).", "r²SCAN single point (20 atoms, 150 k-points): 9 s on 16 vCPUs (AMD EPYC).", "r²SCAN relaxation (20 atoms, 36 k-points, 4 steps): 7 s on 16 vCPUs (AMD EPYC).", "r²SCAN single point with band energies (20 atoms, 36 k-points, bands at 96 k-points): 13 s on 16 vCPUs (AMD EPYC).", "r²SCAN single point with band energies (20 atoms, 36 k-points, bands at 20 k-points): 14 s on 4 vCPUs (AMD EPYC).", "r²SCAN+SOC single point with band energies (20 atoms, 24 k-points, bands at 13 k-points): 14 s on 16 vCPUs (AMD EPYC).", "Together these used 14 vCPU-minutes."]}}